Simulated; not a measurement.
{"formula": "Ba2Hf7O16", "space_group": "R-3", "property": "refractive index and optical absorption", "method": {"name": "r²SCAN by independent particles, moved to HSE06's gap, without excitons, local fields, phonons or spin–orbit coupling", "program": "dft", "known_error": "In our tests on 54 crystals with direct gaps over 1.2 eV, it missed the refractive index measured below the gap by 3% on average, while Abbe numbers were about a quarter too high, and absorption near the edge was often only half the measured."}, "notes": ["Coordinates of k are in the reciprocal axes of the conventional cell.", "The remaining notes are on the crystal's structure and ground state.", "The gap in r²SCAN is typically 20 to 30% too narrow, by our tests."], "values": {"refractive_index_at_long_wavelengths": 2.03, "electronic_permittivity": 4.1, "refractive_index_at_589_nm": 2.06, "refractive_index_at_589_nm_by_polarisation": {"across c": 2.04, "along c": 2.09}, "birefringence_at_long_wavelengths": 0.042, "birefringence_at_589_nm": 0.045, "abbe_number": 47, "onset_of_direct_absorption_at_1_per_μm_eV": 5.95, "onset_above_band_gap_eV": 0.25, "onset_of_direct_absorption_at_10_per_μm_eV": 6.5, "direct_absorption_at_589_nm_per_μm": 0, "efficiency_of_an_ideal_solar_cell_0.5_μm_thick_by_direct_absorption_percent": 0.0}, "structure": {"cell": {"a": 6.437, "c": 27.028}, "sites": [["Ba", "6c", 0, 0, 0.3339], ["Hf", "3a", 0, 0, 0], ["Hf", "18f", 0.0028, 0.3672, 0.8835], ["O", "6c", 0, 0, 0.2337], ["O", "6c", 0, 0, 0.4328], ["O", "18f", 0.0053, 0.2677, 0.9549], ["O", "18f", 0.0126, 0.285, 0.1373]], "relaxed_in": "r²SCAN", "starting_structure": "a calculated one from the Materials Project"}, "ground_state": {"method": "r²SCAN", "program": "dft", "energy_above_hull_meV_per_atom": 46, "magnetic_order": "none"}, "notes_on_the_results": {"notes": ["Every transition is moved up by 1.11 eV, which makes the least direct gap 5.93 eV, as in HSE06. The band gap in HSE06 is 5.71 eV, and without phonons nothing is absorbed between the two.", "The transition across r²SCAN's least direct gap, at a point near k = (0.53, −0.31, 1.44), is weak: its Kane energy 2|p|²/m is 0.10 eV, as a mean over polarisations (0.14 across c and 0.00 along c). The first transition at that point whose mean Kane energy is 1 eV or more lies 1.55 eV higher.", "Some polarisation reaches 1 per μm at 5.94 eV, and at 6.03 eV all of them do, a spread of 0.09 eV. By axis, it is first reached at 5.94 eV across c and 6.03 eV along c.", "Up to 13 eV, the mean ε₂, smoothed, has a peak of 6.0 at 10.7 eV.", "The onsets share the error of HSE06's gap. In our tests on crystals other than halides to which it gave 4 to 6 eV, HSE06 missed 14 measured band gaps by 0.4 eV on average, nearly always too narrow, and 28 edges of absorption by as much, either way."]}, "run_times": {"this_property": ["HSE06 single point with band energies (25 atoms, 25 k-points, bands at 6 k-points): 40 s on 16 vCPUs (AMD EPYC).", "r²SCAN single point with independent-particle optics, 2 runs (25 atoms, 49 k-points): 23 s (1 k-point for the optics, 91 empty bands) and 30 min (117 empty bands) on 4 vCPUs.", "Together these used 2.2 vCPU-hours."]}}